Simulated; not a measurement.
{"formula": "Ru2Be3", "space_group": "P4/mbm", "property": "Mössbauer parameters", "of": {"nucleus": "99Ru"}, "method": {"name": "r²SCAN", "program": "dft", "known_error": "In our tests its isomer shifts missed 11 measured ones by 0.06 mm/s on average, of a range of 1.9."}, "notes": ["The parameters are for atoms at rest. Velocities are for the γ ray of 89.4 keV. The coupling is eQVzz, for the excited level's tabulated quadrupole moment Q of +231 mb (Stone, IAEA, INDC(NDS)-0833, 2021).", "The isomer shift is against Ru metal, from the density at the nucleus by a straight line that is fitted to the measured shifts of 11 sites. Four of those are complex ions, which we calculated in salts of our own choice. We haven't compared this nucleus's calculated couplings with measured ones."], "values": {"sites": {"Ru": {"isomer_shift_mm_per_s": -0.28, "quadrupole_coupling_mm_per_s": -0.45, "Vzz_1e21_V_per_m2": -5.77, "asymmetry": 0.67, "Vzz_axis": "along c"}}}, "structure": {"cell": {"a": 5.67, "c": 3.089}, "sites": [["Ru", "4g", 0.1761, 0.6761, 0], ["Be", "2b", 0, 0, 0.5], ["Be", "4h", 0.3743, 0.8743, 0.5]], "relaxed_in": "r²SCAN", "starting_structure": "a calculated one from the Alexandria database"}, "ground_state": {"method": "r²SCAN", "program": "dft", "energy_above_hull_meV_per_atom": 0, "magnetic_order": "none"}, "notes_on_the_results": {"notes": ["By Löwdin's projections, Ru's d orbitals hold 7.25 electrons, and dxy + dx²−y² − (dxz + dyz)/2 − dz² is −0.18, with z along the axis of Vzz. These counts move charge from anions to cations, so they compare only between sites with like neighbours, and to about 0.03 electron. A positive imbalance makes Vzz more positive, but uneven p orbitals, which aren't counted, often outweigh it."]}, "run_times": {"this_property": ["r²SCAN single point with electric field gradients (10 atoms, 3,800 k-points): 8 s on 16 vCPUs (Intel Xeon).", "r²SCAN single point with electric field gradients (10 atoms, 1,792 k-points): 28 s on 4 vCPUs (Intel Xeon).", "r²SCAN single point (10 atoms, 792 k-points): 22 s on 4 vCPUs (Intel Xeon).", "Together these used 5.5 vCPU-minutes."]}}